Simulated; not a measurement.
{"molecule": "Nb(SH)2", "what": "The cross section and rate for the ionisation of bis(sulfanyl)niobium by electrons, with its polarisability, in the gas", "formula": "H2NbS2", "ligands": {"SH": "sulfanyl"}, "about": "Each species is calculated as one molecule in vacuum, in its lowest form found. Molecules are chosen to fill series, and some have never been made.", "series": ["The ions of M(SH)2, in the gas", "The ions of NbX2, in the gas", "The ions of Nb(SH)ₙ, in the gas"], "method": {"structure": "The lowest form found of the neutral, a quartet, from starts that the learned potential OrbMol-v2 proposed. It was relaxed in ωB97X-D3(BJ), in PySCF.", "cross_section": "The binary-encounter-Bethe (BEB) model of Kim and Rudd (Phys. Rev. A 50, 3954), a formula with no fitted constant, on the binding and kinetic energies of Hartree–Fock orbitals from PySCF 2.15.1. Those are in def2-TZVP. The level with the largest share (89%) of the orbital that ωB97X-D3(BJ)'s ion lacks is moved to ωB97M-V's vertical ionisation energy, as is any that lies above that, and the others keep Hartree–Fock's energies, which are often too deep. The rates depend strongly on those levels, so they're rougher than the peak. It's the total over all the ions that a collision gives, but leaves out excitation followed by autoionisation. Orbitals of like energies are listed together. Atoms beyond Ne have that basis uncontracted, and SBKJC core potentials, after Huo and Kim (Chem. Phys. Lett. 319, 576). Ionisation from those cores is left out.", "on_G₀W₀'s_levels": "The same sum, on ωB97X-D3(BJ)'s orbitals in that basis, with their binding energies from PySCF's G₀W₀ (density-fitted, by analytic continuation), and with no level moved. Each estimates a band of the photoelectron spectrum, without spin–orbit coupling, though beyond about 20 eV a real band often breaks up into satellites. Levels that DFT puts deeper than 40 eV only keep DFT's energies, and are marked so. A level's make-up is Löwdin's, in the free atoms' orbitals. Each spin has levels of its own, which only roughly stand for the ion's multiplets.", "dipole_and_polarisability": "ωB97M-V without its VV10 term, in PySCF, with all electrons in x2c-TZVPPall and diffuse functions. The polarisability is the electronic part alone, from the dipole in small static fields."}, "checks_against_measurements": ["On 1 measured peak cross section of a transition metal's compound, BEB on Hartree–Fock's levels is off by 0.30 Å² (2.0%), but that is too few to judge. BEB on G₀W₀'s levels is off by 9.7%.", "The rates, and the cross sections away from the peak, aren't checked.", "On 23 measured first photoelectron bands of transition metals' compounds (mostly closed shells), G₀W₀ is off by a mean of 0.25 eV (2.6%) and at most 0.7 eV, which passes the limit of 5% that was set beforehand. Their deeper levels aren't checked.", "On 16 measured polarisabilities (of hydrides, halides, three metallocenes and OsO4), ωB97M-V is off by a mean of 0.31 Å³ (3.6%), which passes the limit of 6% that was set beforehand, as do its trends. It had no case like this one, so this counts as unchecked."], "vertical_ionisation_energy_eV": {"ωB97M-V": 7.65, "PBE0-D3(BJ)": 7.71, "r²SCAN-D4": 7.69, "B2GP-PLYP-D3(BJ)": 7.66, "CCSD(T)": 7.78}, "Hartree–Fock_orbitals_[binding_eV,kinetic_eV,electrons]": [[8.9, 26.4, 1, "moved to the ionisation energy"], [9.4, 31.1, 1], [10.0, 44.4, 1], [10.4, 18.0, 2], [10.6, 17.8, 1], [10.6, 28.9, 1], [10.9, 23.4, 2], [12.0, 20.9, 1], [12.6, 26.4, 1], [14.6, 18.5, 4], [25.5, 13.1, 3], [25.9, 12.4, 1], [43.2, 46.4, 2], [44.8, 44.7, 1], [48.0, 44.7, 3], [73.6, 31.1, 1], [76.8, 30.5, 1]], "BEB_cross_section_Å²": {"8 eV": 0.0478, "10 eV": 0.385, "12 eV": 1.5, "15 eV": 3.72, "20 eV": 7.07, "30 eV": 10.8, "50 eV": 13.2, "70 eV": 13.3, "100 eV": 12.4, "200 eV": 9.38, "500 eV": 5.31, "1000 eV": 3.17}, "its_peak": {"eV": 61, "Å²": 13.3}, "BEB_rate_coefficient_for_Maxwellian_electrons_m³_per_s": {"kT = 2 eV": {"value": 7.8e-16, "with_the_methods'_highest_and_lowest_ionisation_energies": [7.5e-16, 7.8e-16]}, "kT = 3 eV": {"value": 5.1e-15, "with_the_methods'_highest_and_lowest_ionisation_energies": [5e-15, 5.1e-15]}, "kT = 5 eV": {"value": 2.7e-14, "with_the_methods'_highest_and_lowest_ionisation_energies": [2.7e-14, 2.7e-14]}, "kT = 10 eV": {"value": 1.2e-13, "with_the_methods'_highest_and_lowest_ionisation_energies": [1.2e-13, 1.2e-13]}}, "on_G₀W₀'s_levels": {"G₀W₀_levels_[binding_eV,kinetic_eV,electrons,make-up]": [[7.8, 41.2, 1, "84% Nb 4d"], [7.9, 27.9, 1, "51% Nb 4d, 35% Nb 5s"], [8.0, 43.2, 1, "94% Nb 4d"], [9.9, 18.1, 1, "97% S 3p"], [9.9, 20.2, 1, "85% S 3p"], [10.2, 19.0, 2, "82% S 3p"], [10.4, 23.4, 2, "86% S 3p"], [11.4, 21.7, 1, "78% S 3p"], [11.7, 24.7, 1, "69% S 3p, 22% Nb 4d"], [13.9, 18.6, 4, "55% S 3p, 25% H 1s"], [21.9, 13.0, 4, "71% S 3s"], [39.1, 45.9, 2, "100% Nb 4p"], [41.1, 44.6, 1, "97% Nb 4p", "DFT's"], [42.2, 45.0, 3, "99% Nb 4p", "DFT's"], [65.7, 31.1, 1, "99% Nb 4s", "DFT's"], [67.3, 30.9, 1, "99% Nb 4s", "DFT's"]], "BEB_cross_section_Å²": {"8 eV": 0.0238, "10 eV": 0.69, "12 eV": 2.24, "15 eV": 4.83, "20 eV": 8.43, "30 eV": 12.5, "50 eV": 14.9, "70 eV": 14.9, "100 eV": 13.9, "200 eV": 10.4, "500 eV": 5.84, "1000 eV": 3.48}, "its_peak": {"eV": 59, "Å²": 15.1}, "BEB_rate_coefficient_for_Maxwellian_electrons_m³_per_s": {"kT = 2 eV": 1.1e-15, "kT = 3 eV": 6.7e-15, "kT = 5 eV": 3.4e-14, "kT = 10 eV": 1.4e-13}, "agreement": "Its first level, at 7.83 eV, is 2% above ωB97M-V's vertical ionisation energy without its spin–orbit shift. Its peak is 13% above that on Hartree–Fock's levels, and its rate at kT = 3 eV is 33% above theirs."}, "in_ωB97M-V": {"dipole_moment_D": 2.68, "mean_polarisability_Å³": 14.6}, "atoms_in_ωB97X-D3(BJ)_Å": "Nb 0.000 0.000 0.000; S 0.261 -0.875 -2.168; H 1.149 0.123 -2.385; S -1.619 -0.104 1.703; H -0.631 0.247 2.561", "run_times": ["ωB97X-D3(BJ) relaxations of a neutral species, with its vibrations, and its single points in four functionals and with spin–orbit coupling, and its ions at that structure, its Hartree–Fock orbitals and its dipole in small fields, in PySCF (5 atoms): 764 s on 4 vCPUs (AMD EPYC).", "ωB97X-D3(BJ) single points of a neutral and its cation, with the neutral's Hartree–Fock orbitals and G0W0 levels, in PySCF (5 atoms): 47 s on 4 vCPUs (AMD EPYC)."]}